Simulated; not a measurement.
{"formula": "Ca5Sn2Bi", "space_group": "I4/mcm", "property": "relaxed structure and formation energy", "method": {"name": "r²SCAN", "program": "dft", "known_error": "On alloys and other crystals with few anions or none in our tests, it missed measured formation enthalpies by 0.05 eV per atom and volumes by 1.5% on average. Its competing phases and elements may have used any of our builds. Put on one zero, their energies agreed within 0.13 meV per atom in nine of ten, but about one magnetic run in fifty ended in another state."}, "notes": ["A learned potential took the relaxation's first steps, and DFT finished it. No distortion of lower symmetry was looked for, except any that an order of spins or orbitals brings, so the crystal may be unstable against one.", "The values with spin–orbit coupling rest on a further run, with no atom moved and the spins started along c. All the others leave it out.", "Without spin–orbit coupling, which lowers free atoms of Tl, Pb, Bi and Po, the cohesive energy is too high.", "A label such as Ca1 counts that element's sites, in the structure's order.", "The formation energy is relative to fcc Ca, grey Sn and rhombohedral Bi.", "Our list of phases has no other structure of this formula, so none was compared.", "Its gap is called direct or indirect in the zone of the magnetic cell, which is twice as large as the crystal's primitive cell and folds its bands.", "Without spin–orbit coupling, the gap in r²SCAN of a compound of Pb, Bi or Po can be far wider than the real one, as it is in PbTe and Bi₂Te₃.", "r²SCAN can choose the wrong magnetic order, or give one to a crystal that really has none."], "caution": "Some of these results are doubtful; see the notes after them.", "values": {"formation_energy_eV_per_atom": -0.859, "energy_above_hull_meV_per_atom": 0, "cohesive_energy_eV_per_atom": 3.26, "band_gap_eV": 0.18, "gap_is_direct": false, "least_direct_gap_eV": 0.32, "density_g_per_cm3": 4.22, "volume_Å3_per_atom": 31.82, "magnetic_order": "antiferromagnetic", "kind_of_order_is_decided_in_this_method": true, "net_moment_μB_per_formula_unit": 0.0, "formation_energy_with_spin_orbit_eV_per_atom": -0.849, "band_gap_with_spin_orbit_eV": 0.19, "dimensions_of_bonding": 3, "is_polar": false, "nearest_neighbours_Å": {"Sn–Sn": 2.94, "Ca–Sn": 3.22, "Ca–Bi": 3.45}, "neighbours": {"Ca1": "4 Sn at 3.22 Å, 8 Ca at 3.75 Å and 2 Bi at 3.81 Å", "Ca2": "3 Sn (1 at 3.23 and 2 at 3.27 Å), 2 Bi at 3.45 Å and 4 Ca (2 at 3.75, 1 at 3.76 and 1 at 3.86 Å)", "Sn": "1 Sn at 2.94 Å and 8 Ca (2 at 3.22, 2 at 3.23 and 4 at 3.27 Å)", "Bi": "10 Ca (8 at 3.45 and 2 at 3.81 Å)"}, "lowest_mixture_of_other_formulas": [{"formula": "Ca2Sn", "space_group": "Pnma", "share_of_atoms": 0.5, "formation_energy_eV_per_atom": -0.766, "structure_is_from": "the Materials Project"}, {"formula": "Ca5Bi3", "space_group": "Pnma", "share_of_atoms": 0.333, "formation_energy_eV_per_atom": -1.042, "structure_is_from": "the Materials Project"}, {"formula": "CaSn", "space_group": "Cmcm", "share_of_atoms": 0.167, "formation_energy_eV_per_atom": -0.75, "structure_is_from": "the Materials Project"}], "energy_above_that_mixture_meV_per_atom": -3}, "structure": {"cell": {"a": 8.178, "c": 15.223}, "sites": [["Ca", "4c", 0, 0, 0], ["Ca", "16l", 0.1671, 0.6671, 0.1439], ["Sn", "8h", 0.3727, 0.8727, 0], ["Bi", "4a", 0, 0, 0.25]], "relaxed_in": "r²SCAN", "before_relaxation": {"source": "a calculated one from the Alexandria database", "space_group": "I4/mcm", "cell": {"a": 8.215, "c": 15.244}, "sites": [["Ca", "4c", 0, 0, 0], ["Ca", "16l", 0.1673, 0.6673, 0.1442], ["Sn", "8h", 0.3721, 0.8721, 0], ["Bi", "4a", 0, 0, 0.25]]}}, "notes_on_the_results": {"notes": ["The hull is built from a list of measured and predicted phases of these elements, in the same method. Most of those were relaxed by a learned potential and then loosely by DFT, which in a few left the potential's cell as it was. Unlike the crystal, the competing phases and elements weren't searched for opposed orders of spins that no one atom holds, which could lower some of them.", "The relaxed crystal is itself among the listed phases, one from Alexandria.", "Each spin is spread over several atoms or lies between them. The spin density's absolute value adds up to 0.86 μB per formula unit, and the moments within atomic spheres, without their signs, to 0.18. The state that counts as parallel spins has a net moment of 0.95 μB per formula unit.", "Spin–orbit coupling changes the gap by at most a third, and on average narrows the direct gaps by under a third of the least one, so the bands are taken not to be inverted by it. Its band edges weren't searched for again with spin–orbit coupling, so its gap with that may be too wide."]}, "run_times": {"relaxation_and_ground_state": ["The learned potential PET-MAD, first guess at the structure, which DFT may not use (16 atoms): 12 s on 4 vCPUs (AMD EPYC).", "r²SCAN single point, 10 runs (16 atoms): from 10 s (75 k-points, light settings) to 2.1 min (200 k-points, spin-polarised) on 4 vCPUs, summing to 7.2 min.", "r²SCAN single point (16 atoms, 75 k-points, spin-polarised, light settings): 19 s on 16 vCPUs (AMD EPYC).", "r²SCAN relaxation (16 atoms, 75 k-points, spin-polarised, 5 steps): 4 s on one H100 GPU.", "r²SCAN relaxation (16 atoms, 75 k-points, 5 steps): 27 s on 4 vCPUs (Intel Xeon 6975P-C).", "r²SCAN single point, 15 runs (spin-polarised): from 12 s (16 atoms, 32 k-points, light settings) to 6.3 min (32 atoms, 108 k-points) on 4 vCPUs (Intel Xeon), summing to 26 min.", "r²SCAN single point, 2 runs (32 atoms, 108 k-points, spin-polarised): 2.0 to 3.7 min each on 16 vCPUs (Intel Xeon).", "r²SCAN single point with band energies, 2 runs (32 atoms, 108 k-points, spin-polarised): 2.0 min (bands at 19 k-points) and 2.9 min (bands at 34 k-points) on 16 vCPUs (Intel Xeon).", "r²SCAN single point with band energies (32 atoms, 16 k-points, bands at 9 k-points, spin-polarised): 3.6 min on 4 vCPUs (Intel Xeon).", "r²SCAN+SOC single point with band energies (32 atoms, 16 k-points, bands at 9 k-points): 22 min on 16 vCPUs (Intel Xeon).", "Together these used 11 vCPU-hours and 4 s of an H100."]}}